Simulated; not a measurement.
{"subject": "AlN with C on 6.25% of the Al sites (3.0×10²¹ cm⁻³)", "series": ["Dopants on 6.25% of the Al sites of AlN (3.0×10²¹ cm⁻³)", "C on Al in AlN"], "host": {"name": "AlN", "space_group": "P6_3mc", "conventional_vectors_ang": {"a": [3.107, 0.0, 0.0], "b": [-1.554, 2.691, 0.0], "c": [0.0, 0.0, 4.979]}, "about": "Its lattice was relaxed beforehand in our DFT code, with r²SCAN.", "conduction_edge_at": "Γ", "valence_edge_at": "Γ"}, "cell": {"about": "One neutral dopant in a periodic cell with the undoped lattice, so the dopants form an ordered array, all of them substitutional, with no pairs, clusters or compensating defects. It doesn't show whether so much can be dissolved, or how much of it would be active in a real sample. In particular, one neutral dopant can't form a negative DX centre by taking another's electron.", "formula": "Al15N16C", "nearest_dopants_apart_ang": 6.2, "vectors_ang": [[3.107, -5.382, 0.0], [-6.214, 0.0, 0.0], [0.0, 0.0, -9.958]]}, "structure": {"method": "r²SCAN in VASP 6.6.1 (our patched build), on a k-mesh of 4×4×4, shifted off Γ, with our own optimiser. PBEsol first relaxed 6 starts with no symmetry in a cell of 72 atoms: the dopant on its site, with its neighbours moved out or in, with a bond broken in either of two ways, and shaken. r²SCAN then relaxed the lowest few there, each with the symmetry that it nearly had, and the best once more with no symmetry and a bond stretched. The lowest, and up to three others that might be lower at this concentration, were then relaxed in this cell. A form with less symmetry is taken only if it's lower by about 0.03 eV. In r²SCAN, a dopant whose valence differs from the replaced atom's began with a moment, and unless one is given lost it, or was lower without it. A hybrid's own relaxation, which wasn't run, might trap a carrier that this leaves free.", "site": "Al site, beside 4 N", "point_group": "m", "keeps_the_site's_symmetry": false, "dopant's_move_ang": 0.35, "bonds_ang": ["N 1.493", "N 1.493", "N 1.513", "N 2.819"], "moment_bohr_magnetons": 1.0, "the_replaced_atom's_bonds_ang": ["N 1.888", "N 1.888", "N 1.888", "N 1.900"], "atoms_near_the_dopant_ang": ["C 0.000 0.000 0.000", "N 1.059 -0.857 -0.611", "N -0.213 1.346 -0.611", "N -0.164 -0.095 1.501", "Al 2.797 -0.132 -0.163", "Al 1.284 2.488 -0.163", "N -2.317 -1.338 -0.887", "Al 1.345 -1.027 2.288", "Al -0.217 1.679 2.288", "Al -1.767 -1.020 2.219", "Al 1.225 -1.012 -2.593", "Al -0.263 1.567 -2.593"], "other_forms": [{"energy_over_it_eV": 1.05, "site": "Al site, beside 4 N", "point_group": "3m", "keeps_the_site's_symmetry": true, "dopant's_move_ang": 0.47, "bonds_ang": ["N 1.415", "N 1.415", "N 1.415", "N 2.640"], "moment_bohr_magnetons": 1.0}]}, "lattice_strain": {"method": "r²SCAN in VASP 6.6.1 (our patched build): the doped cell's stress, less the undoped cell's and corrected for the plane waves' cutoff and the forces left on its atoms, over the host's stiffness. This is the strain that would free the cell, to first order, averaged over the dopant's orientations. It includes the free carriers' own effect. The bands below are at the undoped lattice, and the gap's further change is the undoped host's under this strain, in r²SCAN.", "known_error": "Against measured lattices, for 17 dopants in Si, Ge, diamond, GaAs, GaSb and two oxides, the median error in the strain over the dopants' density was 0.25 Å³, or 9%, with every sign right, which passed our check. In those oxides, Nb's in SrTiO₃ was 1% too large, and Sn's in In₂O₃ 37% too small. It has no layered host.", "mean_linear_strain_percent": -0.546, "by_axis_percent": {"across c": -0.263, "along c": -1.111}, "linear_strain_over_the_dopants'_density_ang3": -1.82, "gap's_further_change_eV": 0.105}, "bands": {"method": "Each method is a self-consistent run in VASP 6.6.1 (our patched build) on the structure above, with a Gaussian smearing of 0.08 eV and no spin–orbit coupling. Our own script unfolds its orbitals by projecting them on the host's Bloch states. A doped cell's band edge is where most of the weight of the host's edge state has gone, so the dopant's own states may lie in the gap beyond it. Where the dopant splits degenerate states, an edge or valley is the mean of those that fold onto one k-point of the cell. Changes are from the same cell with no dopant, and an edge's own shift is against the mean potential at the cores of the host's atoms beyond the dopant's neighbours. A share on an atom is that of the weight within all the atoms' spheres. Carriers count as free where over half of their orbital (or 35%, if that gives a whole number of them) lies on the host's few states nearest the edge, or nearly all on its nearest dozen, and the edge itself holds some. Two filled orbitals that share one such state evenly count as one. The plane waves reach 430 eV, with the PAW files Al_GW, C_GW and N_GW. Levels are from the doped cell's valence edge, and their ranges are over the k-points that were run. The dopant's own are the states with over a quarter of their weight on it, within the energies that were looked at.", "known_error": "Which of a dopant's carriers are bound, and its own levels, weren't checked against measurements, and one dopant in a cell can't be a mixture of charge states. Mo on 6.25% of In₂O₃'s In sites has no free electrons here in HSE06, though measured Mo-doped films have 2 to 5×10²⁰ cm⁻³. In our tests on F in ZnO and Al in Si, a cutoff of 620 eV with finer grids moved the meta-GGAs' change of gap, Fermi level and mass by at most 1%. For Al in 54 atoms of Si, a finer k-mesh moved HSE06's by 3%, 1% and under 1%. The array's shape matters. For 147 dopants in two shapes of cell, scaled to one concentration, r²SCAN's change of gap differed by a median of 0.012 eV (28% of it), and for one in ten by over 0.04 eV, or more than its own size.", "HSE06, a screened hybrid": {"k_mesh": "3×3×3, through Γ", "spin": "It was started with a moment, and the array's moments are all parallel. An edge's level is the two spins' mean.", "outcome": "It gives no free carriers.", "moment_bohr_magnetons": {"cell": 1.0, "in_the_dopant's_sphere": 0.45, "in_its_neighbours'": 0.09}, "undoped_gap_eV": 5.584, "gap_change_eV": -0.188, "conduction_edge": {"shift_eV": -0.259, "weight_kept_percent": 68, "on_the_dopant_percent": 5.2, "split_in_the_majority_spin_between": [{"shift_eV": -0.301, "weight_percent": 68}, {"shift_eV": 0.786, "weight_percent": 10}], "minority_spin_over_majority_eV": 0.084}, "valence_edge": {"shift_eV": -0.071, "weight_kept_percent": 67, "on_the_dopant_percent": 1.1, "split_in_the_majority_spin_between": [{"shift_eV": -0.086, "weight_percent": 67}, {"shift_eV": 0.501, "weight_percent": 17}], "minority_spin_over_majority_eV": 0.029}, "gap_between_the_cell's_filled_and_empty_bands_at_the_k_points_run_eV": 2.25, "impurity_bands_in_the_gap": [{"spin": "majority", "mean_eV": 0.5, "range_eV": [0.21, 0.66], "filled_percent": 100, "on_the_dopant_percent": 2, "on_its_neighbours_percent": 64, "can_hold_electrons": 1}, {"spin": "minority", "mean_eV": 0.67, "range_eV": [0.4, 0.81], "filled_percent": 100, "on_the_dopant_percent": 2, "on_its_neighbours_percent": 69, "can_hold_electrons": 1}, {"spin": "majority", "mean_eV": 2.99, "range_eV": [2.83, 3.1], "filled_percent": 100, "on_the_dopant_percent": 48, "on_its_neighbours_percent": 32, "can_hold_electrons": 1}], "dopant's_own_levels": [{"shell": "p", "lies": "in the gap", "spin": "majority", "mean_eV": 2.99, "range_eV": [2.83, 3.1], "filled_percent": 100, "on_the_dopant_percent": 48}, {"shell": "p", "lies": "in the conduction band", "spin": "minority", "mean_eV": 5.88, "range_eV": [5.59, 5.99], "filled_percent": 0, "on_the_dopant_percent": 45}], "energies_looked_at_eV": [-1.1, 8.9], "notes": ["The cell's own gap is narrower than that between these edges, since other states lie between them."]}, "r²SCAN, a meta-GGA": {"k_mesh": "6×6×6, shifted off Γ", "spin": "It was started with a moment, and the array's moments are all parallel. An edge's level is the two spins' mean.", "outcome": "It gives no free carriers.", "moment_bohr_magnetons": {"cell": 1.0, "in_the_dopant's_sphere": 0.46, "in_its_neighbours'": 0.09}, "undoped_gap_eV": 4.882, "gap_change_eV": -0.218, "conduction_edge": {"shift_eV": -0.279, "weight_kept_percent": 64, "on_the_dopant_percent": 5.8, "split_in_the_majority_spin_between": [{"shift_eV": -0.338, "weight_percent": 64}, {"shift_eV": 0.572, "weight_percent": 10}, {"shift_eV": 0.8, "weight_percent": 11}], "minority_spin_over_majority_eV": 0.118}, "valence_edge": {"shift_eV": -0.061, "weight_kept_percent": 67, "on_the_dopant_percent": 1.1, "split_in_the_majority_spin_between": [{"shift_eV": -0.073, "weight_percent": 67}, {"shift_eV": 0.516, "weight_percent": 16}], "minority_spin_over_majority_eV": 0.025}, "gap_between_the_cell's_filled_and_empty_bands_at_the_k_points_run_eV": 1.624, "impurity_bands_in_the_gap": [{"spin": "majority", "mean_eV": 0.52, "range_eV": [0.17, 0.71], "filled_percent": 100, "on_the_dopant_percent": 2, "on_its_neighbours_percent": 65, "can_hold_electrons": 1}, {"spin": "minority", "mean_eV": 0.63, "range_eV": [0.32, 0.78], "filled_percent": 100, "on_the_dopant_percent": 2, "on_its_neighbours_percent": 68, "can_hold_electrons": 1}, {"spin": "majority", "mean_eV": 2.87, "range_eV": [2.73, 2.98], "filled_percent": 100, "on_the_dopant_percent": 48, "on_its_neighbours_percent": 32, "can_hold_electrons": 1}], "dopant's_own_levels": [{"shell": "p", "lies": "in the gap", "spin": "majority", "mean_eV": 2.88, "range_eV": [2.73, 2.98], "filled_percent": 100, "on_the_dopant_percent": 48}, {"shell": "p", "lies": "in the conduction band", "spin": "minority", "mean_eV": 5.25, "range_eV": [4.91, 5.46], "filled_percent": 0, "on_the_dopant_percent": 44}], "energies_looked_at_eV": [-1.2, 8.2], "notes": ["The cell's own gap is narrower than that between these edges, since other states lie between them."]}, "TASK, a meta-GGA made for band gaps": {"k_mesh": "6×6×6, shifted off Γ", "spin": "It was started with a moment, and the array's moments are all parallel. An edge's level is the two spins' mean.", "outcome": "It gives no free carriers.", "moment_bohr_magnetons": {"cell": 1.0, "in_the_dopant's_sphere": 0.5, "in_its_neighbours'": 0.05}, "undoped_gap_eV": 5.876, "gap_change_eV": -0.324, "conduction_edge": {"shift_eV": -0.366, "weight_kept_percent": 53, "on_the_dopant_percent": 14.0, "split_in_the_minority_spin_between": [{"shift_eV": -0.323, "weight_percent": 53}, {"shift_eV": -0.027, "weight_percent": 20}, {"shift_eV": 0.838, "weight_percent": 11}], "minority_spin_over_majority_eV": 0.086}, "valence_edge": {"shift_eV": -0.042, "weight_kept_percent": 66, "on_the_dopant_percent": 1.1, "split_in_the_majority_spin_between": [{"shift_eV": -0.06, "weight_percent": 65}, {"shift_eV": 0.553, "weight_percent": 16}], "minority_spin_over_majority_eV": 0.037}, "gap_between_the_cell's_filled_and_empty_bands_at_the_k_points_run_eV": 2.181, "impurity_bands_in_the_gap": [{"spin": "majority", "mean_eV": 0.54, "range_eV": [0.19, 0.72], "filled_percent": 100, "on_the_dopant_percent": 2, "on_its_neighbours_percent": 66, "can_hold_electrons": 1}, {"spin": "minority", "mean_eV": 0.65, "range_eV": [0.33, 0.81], "filled_percent": 100, "on_the_dopant_percent": 2, "on_its_neighbours_percent": 70, "can_hold_electrons": 1}, {"spin": "majority", "mean_eV": 3.22, "range_eV": [3.07, 3.33], "filled_percent": 100, "on_the_dopant_percent": 49, "on_its_neighbours_percent": 33, "can_hold_electrons": 1}], "dopant's_own_levels": [{"shell": "p", "lies": "in the gap", "spin": "majority", "mean_eV": 3.22, "range_eV": [3.07, 3.33], "filled_percent": 100, "on_the_dopant_percent": 49}, {"shell": "p", "lies": "in the conduction band", "spin": "minority", "mean_eV": 5.89, "range_eV": [5.6, 6.06], "filled_percent": 0, "on_the_dopant_percent": 50}], "energies_looked_at_eV": [-1.0, 9.1], "notes": ["The cell's own gap is narrower than that between these edges, since other states lie between them."]}, "LAK, a meta-GGA made for gaps and bonding": {"k_mesh": "6×6×6, shifted off Γ", "spin": "It was started with a moment, and the array's moments are all parallel. An edge's level is the two spins' mean.", "outcome": "It gives no free carriers.", "moment_bohr_magnetons": {"cell": 1.0, "in_the_dopant's_sphere": 0.48, "in_its_neighbours'": 0.07}, "undoped_gap_eV": 5.365, "gap_change_eV": -0.319, "conduction_edge": {"shift_eV": -0.357, "weight_kept_percent": 59, "on_the_dopant_percent": 6.6, "split_in_the_majority_spin_between": [{"shift_eV": -0.44, "weight_percent": 59}, {"shift_eV": 0.492, "weight_percent": 14}, {"shift_eV": 0.758, "weight_percent": 12}], "minority_spin_over_majority_eV": 0.167}, "valence_edge": {"shift_eV": -0.037, "weight_kept_percent": 70, "on_the_dopant_percent": 0.9, "split_in_the_majority_spin_between": [{"shift_eV": -0.048, "weight_percent": 70}, {"shift_eV": 0.637, "weight_percent": 12}], "minority_spin_over_majority_eV": 0.023}, "gap_between_the_cell's_filled_and_empty_bands_at_the_k_points_run_eV": 1.905, "impurity_bands_in_the_gap": [{"spin": "majority", "mean_eV": 0.61, "range_eV": [0.25, 0.8], "filled_percent": 100, "on_the_dopant_percent": 3, "on_its_neighbours_percent": 68, "can_hold_electrons": 1}, {"spin": "minority", "mean_eV": 0.7, "range_eV": [0.4, 0.85], "filled_percent": 100, "on_the_dopant_percent": 2, "on_its_neighbours_percent": 71, "can_hold_electrons": 1}, {"spin": "majority", "mean_eV": 2.95, "range_eV": [2.79, 3.06], "filled_percent": 100, "on_the_dopant_percent": 48, "on_its_neighbours_percent": 33, "can_hold_electrons": 1}], "dopant's_own_levels": [{"shell": "p", "lies": "in the gap", "spin": "majority", "mean_eV": 2.95, "range_eV": [2.79, 3.06], "filled_percent": 100, "on_the_dopant_percent": 49}, {"shell": "p", "lies": "in the conduction band", "spin": "minority", "mean_eV": 5.58, "range_eV": [5.25, 5.79], "filled_percent": 0, "on_the_dopant_percent": 45}], "energies_looked_at_eV": [-1.2, 8.5], "notes": ["The cell's own gap is narrower than that between these edges, since other states lie between them."]}, "agreement": "The methods agree on the number of free carriers. At the undoped lattice the gap narrows in HSE06, r²SCAN, TASK and LAK."}, "run_times": ["PBEsol relaxation of a doped cell in VASP, 6 runs (72 atoms): 280 to 570 s each on 8 vCPUs (AMD EPYC).", "r²SCAN relaxation of a doped cell in VASP, 4 runs (72 atoms): 825 to 1,848 s each on 32 vCPUs (AMD EPYC, Intel Xeon).", "r²SCAN relaxation of a doped cell in VASP, 2 runs (32 atoms): 1,018 to 1,028 s each on 16 vCPUs (AMD EPYC).", "r²SCAN stress of the doped cell in VASP (32 atoms): 1,395 s on 32 vCPUs (AMD EPYC).", "r²SCAN stress of the undoped cell in VASP (32 atoms): 405 s on 8 vCPUs (AMD EPYC).", "r²SCAN bands of the doped cell in VASP (32 atoms): 418 s on 32 vCPUs (Intel Xeon).", "r²SCAN bands of the undoped cell in VASP (32 atoms): 158 s on 16 vCPUs (Intel Xeon).", "TASK bands of the doped cell in VASP (32 atoms): 763 s on 32 vCPUs (Intel Xeon).", "TASK bands of the undoped cell in VASP (32 atoms): 138 s on 16 vCPUs (Intel Xeon).", "LAK bands of the doped cell in VASP (32 atoms): 521 s on 32 vCPUs (Intel Xeon).", "LAK bands of the undoped cell in VASP (32 atoms): 217 s on 16 vCPUs (Intel Xeon).", "HSE06 bands of the doped cell in VASP (32 atoms): 1,718 s on 32 vCPUs (Intel Xeon).", "HSE06 bands of the undoped cell in VASP (32 atoms): 1,044 s on 32 vCPUs (AMD EPYC)."]}